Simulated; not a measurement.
{"formula": "C12H12BrNO5", "space_group": "P2_1", "property": "effective masses", "method": {"name": "r²SCAN+rVV10 without spin–orbit coupling or phonons, as the bare bands' conductivity masses, averaged over each edge's carriers at 300 K", "program": "The DFT code and BoltzTraP2 26.3.1"}, "notes": ["A carrier's mass is the harmonic mean over directions.", "The distance to the next band is the least at one k-point, among the states within 0.1 eV of the edge.", "Values are capped at 50 mₑ. A heavier mass is only rough, and the interpolation's noise can make it far too light.", "Coordinates of k are in the reciprocal axes of the conventional cell.", "The remaining notes are on the crystal's structure and ground state.", "In a crystal of molecules, the gap in r²SCAN+rVV10 was typically 35 to 45% narrower than by G₀W₀ in our tests."], "values": {"electron_mass_mₑ": 6.0, "electron_masses_by_direction_mₑ": {"along a": 2.4, "along b": 12, "normal to the ab plane": "over 50"}, "electron_density_of_states_mass_mₑ": 10, "effective_density_of_conduction_states_at_300_K_per_cm3": 7.9e+20, "conduction_bottom_at": "near k = (0, 0.36, 0.49)", "distance_to_the_next_conduction_band_eV": 0.0, "hole_mass_mₑ": 9.1, "hole_masses_by_direction_mₑ": {"at 2° from a": 5.0, "along b": 8.2, "at 2° from the normal to the ab plane": "over 50"}, "hole_density_of_states_mass_mₑ": 10, "effective_density_of_valence_states_at_300_K_per_cm3": 8.3e+20, "valence_top_at": "near k = (0, 0.42, 0.05)", "distance_to_the_next_valence_band_eV": 0.0}, "structure": {"cell": {"a": 11.19, "b": 5.263, "c": 11.081, "beta": 108.09}, "sites": [["C", "2a", 0.0217, -0.0173, 0.179], ["C", "2a", 0.0737, 0.2087, 0.2366], ["C", "2a", 0.0776, 0.8449, 0.1038], ["C", "2a", 0.1338, 0.8543, 0.5393], ["C", "2a", 0.1852, 0.2938, 0.2208], ["C", "2a", 0.1877, 0.9338, 0.087], ["C", "2a", 0.2288, 0.7208, 0.4903], ["C", "2a", 0.245, 0.1571, 0.1473], ["C", "2a", 0.3616, 0.2322, 0.127], ["C", "2a", 0.4052, 0.9809, 0.5798], ["C", "2a", 0.4538, 0.3813, 0.1996], ["C", "2a", 0.4637, 0.5, 0.3252], ["H", "2a", 0.0272, 0.3189, 0.2914], ["H", "2a", 0.0343, 0.6719, 0.0581], ["H", "2a", 0.0393, 0.8131, 0.4763], ["H", "2a", 0.1413, 0.7875, 0.6345], ["H", "2a", 0.1479, 0.0592, 0.5422], ["H", "2a", 0.216, 0.5156, 0.4855], ["H", "2a", 0.2233, 0.4736, 0.2624], ["H", "2a", 0.2291, 0.7947, 0.3984], ["H", "2a", 0.2319, 0.8288, 0.028], ["H", "2a", 0.3778, 0.1528, 0.043], ["H", "2a", 0.4043, 0.3875, 0.3673], ["H", "2a", 0.4974, 0.8595, 0.3474], ["O", "2a", 0.3558, 0.7515, 0.578], ["O", "2a", 0.3565, 0.1567, 0.5118], ["O", "2a", 0.3691, 0.1051, 0.7928], ["O", "2a", 0.4227, 0.755, 0.3157], ["O", "2a", 0.4292, 0.8175, 0.9392], ["N", "2a", 0.4418, 0.9356, 0.8486], ["Br", "2a", 0.1314, 0.3596, 0.8037]], "relaxed_in": "r²SCAN+rVV10", "starting_structure": "a measured one from the Crystallography Open Database"}, "ground_state": {"method": "r²SCAN+rVV10", "program": "dft", "energy_above_hull_meV_per_atom": 368, "magnetic_order": "none"}, "notes_on_the_results": {"notes": ["The conduction band comes within 0.02 eV of its bottom at a point near k = (0, 0.42, 0.05) too.", "Electrons, whose edge lies at a point near k = (0, 0.36, 0.49): 2.41 mₑ along a, 12.3 along b and 530 normal to the ab plane, with a harmonic mean of 6.03. Their band comes within 0.02 eV of that edge at a point near k = (0, 0.42, 0.05), where the gap counts as direct. Their density-of-states mass, with all bands and valleys, is 9.96 mₑ. At the edge's own wavevector, the next band lies 0.09 eV higher. Among the states within 0.1 eV of the edge, that vertical distance falls to zero.", "Holes, whose edge lies at a point near k = (0, 0.42, 0.05): 5.02 mₑ at 2° from a, 8.15 along b and 120 at 2° from the normal to the ab plane, with a harmonic mean of 9.09. Their density-of-states mass, with all bands and valleys, is 10.3 mₑ. Two bands meet at the edge, to within 5 meV.", "The remaining notes are on the crystal's structure and ground state.", "Its volume ends 6% smaller than in the measured structure from which it began. The calculation leaves out thermal and zero-point expansion."], "on_the_method": {"known_error": "We have no test on crystals of molecules or on bands as narrow as its electrons' and holes', whose masses depend strongly on the functional, and whose real carriers often hop as small polarons."}}, "run_times": {"this_property": ["r²SCAN+rVV10 single point with band energies, 6 runs (62 atoms, 16 k-points): from 10 s (bands at 2 k-points) to 2.2 min (bands at 320 k-points) on 16 vCPUs (Intel Xeon), summing to 7.5 min.", "BoltzTraP2, band interpolation and Boltzmann transport (62 atoms, 4 bands, 383 irreducible k-points): 3 s on 4 vCPUs (Intel Xeon).", "Together these used 2.0 vCPU-hours."]}}